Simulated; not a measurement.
{"reaction": "TiF(OMe)3 → TiF(OMe)2 + OMe", "what": "Loss of OMe from fluorotrimethoxotitanium as a radical, in the gas", "ligands": {"OMe": "methoxo"}, "about": "Each species is calculated as one uncharged molecule in vacuum, in its lowest form found, whatever its form in a real solid, liquid or vapour. Molecules are chosen to fill series, and some have never been made.", "series": ["Loss of OMe from MF(OMe)3 as a radical, in the gas", "Loss of X from TiFX3 as a radical, in the gas", "Loss of OMe from Ti(OMe)3Z as a radical, in the gas"], "method": {"program": "The DFT code, in Gaussian basis sets, with all electrons and scalar relativity (X2C).", "structures": "Shapes, conformers and spins were searched with the learned potential OrbMol-v2. The lowest few of each spin were then relaxed in PBE0-D3(BJ), which also gave the harmonic vibrations. That used x2c-TZVPPall on C and H, and the energies' basis on other atoms.", "energies": "Single points on those structures, each with a search for lower electronic states, in x2c-TZVPPall (quadruple zeta from K on) with added diffuse functions, and with no counterpoise correction. Open shells are unrestricted, and so is a singlet where that lowers it. Each species has the spin that is lowest in ωB97M-V, which is the main method. ωB97M(2) is a double hybrid. Its second-order term can fail badly for a partly filled d shell, above all in the first row.", "CCSD(T)": "On restricted Hartree–Fock orbitals, in x2c-TZVPPall, plus MP2's change on going to x2c-QZVPPall with added diffuse functions. Hf to Hg instead have cc-pwCVTZ-PP and cc-pwCVQZ-PP, with core potentials. The valence is correlated, with any shells just under it, and the rest is frozen. It isn't extrapolated to a complete basis.", "thermal_terms": "An ideal gas at 1 bar, of rigid rotors with PBE0-D3(BJ)'s unscaled harmonic vibrations. The entropy of modes under about 100 cm⁻¹ is damped by Grimme's formula. Only one conformer counts, so entropies and free energies of floppy molecules are rough. All the methods share these terms, and the spin–orbit shift.", "charges_and_bond_orders": "Intrinsic charges and spin populations come from the DFT code's own form of intrinsic atomic orbitals, and bond orders are Wiberg–Mayer indices in similar orbitals.", "spin_orbit_coupling": "Only degenerate radicals' first-order lowering is counted, from their PBE0 orbitals, or for a free atom from the DFT code's built-in PBE atom."}, "check_against_measurements": "This reaction counts as unchecked, as the check had too few cases like it. On 30 measured transition metals' bond enthalpies (nearly all to F, Cl or methyl, and none of them to Zr or Hf), ωB97M-V is off by a mean of 18 kJ/mol (4.8%), and passes the marks that were set beforehand.", "check_of_the_search": "Of 139 random reactions that were searched again, with 2.5 times the effort and other random starts, 0 of 263 species and 2 of 32 saddles came out over 4 kJ/mol lower. The largest fall in a barrier was 41 kJ/mol (13%). The reaction enthalpies moved by a mean of 0.1 kJ/mol (0.04%). That leaves out 1 whose repeat hadn't ended.", "doubts": ["Some of these results are doubtful; see the notes after them."], "products_less_reactants": {"enthalpy_at_298_K_kJ_per_mol": {"ωB97M-V": 376.4, "PBE0-D3(BJ)": 376.7, "r²SCAN-D4": 399.9, "ωB97M(2)": 397.3, "CCSD(T)": 403.7}, "agreement": "The 5 values agree on its sign. They span 27 kJ/mol, or 7% of ωB97M-V's.", "its_parts_kJ_per_mol": {"ωB97M-V electronic energy": 391.1, "spin–orbit shift": -0.8, "PBE0-D3(BJ) zero-point energy": -15.9, "heating to 298 K": 1.9}, "PBE0-D3(BJ)_entropy_at_298_K_J_per_mol_K": 176, "ωB97M-V_Gibbs_energy_at_1_bar_kJ_per_mol": {"298 K": 324, "500 K": 286, "700 K": 247}, "D3(BJ)_dispersion's_part_of_PBE0's_value_kJ_per_mol": 8.8}, "the_broken_bond_in_PBE0-D3(BJ)": {"ligand": "OMe", "distances_Å": {"Ti–O": 1.776}, "bond_order": 1.01, "relaxed_force_constant_N_per_m": 377, "ligand's_intrinsic_charge_e": -0.35, "ligand's_Bader_charge_e": -0.55, "electronic_energy_to_part_the_unrelaxed_fragments_kJ_per_mol": 447, "their_relaxation_afterwards_kJ_per_mol": {"the rest": -51, "the ligand": -5}}, "ceilings_on_the_rate": {"method": "A rough ceiling, as no path was searched: the equilibrium constant, times the rate at which the two products would rejoin if every collision of hard spheres 5 Å across did so, and at most kT/h. A barrier to rejoining, a change of spin or the need to line up makes the real rate lower, perhaps by powers of ten. It's the forward rate alone, in the high-pressure limit, so a small molecule at a reactor's pressure can be far slower, and a surface far faster. The rates aren't checked against measurements, and an error of 10 kJ/mol changes one 8-fold at 300 °C. The methods share their entropies, whose error can be tenfold too, and isn't in the spread.", "200 °C": {"log10_of_the_rate_per_s": {"ωB97M-V": -22.2, "PBE0-D3(BJ)": -22.3, "r²SCAN-D4": -24.8, "ωB97M(2)": -24.5, "CCSD(T)": -25.2}, "spread_across_methods_in_powers_of_ten": 3.0, "in_ωB97M-V": {"set_by": "the products' parting", "ΔH_kJ_per_mol": 375, "log10_of_the_prefactor_of_exp(−ΔH/RT)_per_s": 19.2}}, "300 °C": {"log10_of_the_rate_per_s": {"ωB97M-V": -14.9, "PBE0-D3(BJ)": -15.0, "r²SCAN-D4": -17.1, "ωB97M(2)": -16.8, "CCSD(T)": -17.4}, "spread_across_methods_in_powers_of_ten": 2.5, "in_ωB97M-V": {"set_by": "the products' parting", "ΔH_kJ_per_mol": 374, "log10_of_the_prefactor_of_exp(−ΔH/RT)_per_s": 19.2}}, "400 °C": {"log10_of_the_rate_per_s": {"ωB97M-V": -9.8, "PBE0-D3(BJ)": -9.8, "r²SCAN-D4": -11.6, "ωB97M(2)": -11.4, "CCSD(T)": -11.9}, "spread_across_methods_in_powers_of_ten": 2.1, "in_ωB97M-V": {"set_by": "the products' parting", "ΔH_kJ_per_mol": 373, "log10_of_the_prefactor_of_exp(−ΔH/RT)_per_s": 19.2}}}, "species": [{"species": "TiF(OMe)3", "name": "fluorotrimethoxotitanium", "formula": "C3H9FO3Ti", "spin": "singlet", "starts_relaxed": {"by the learned potential": 32, "by DFT, until clearly higher": 2}, "in_PBE0-D3(BJ)": {"bonds_to_the_centre": [{"ligand": "F", "count": 1, "distances_Å": {"Ti–F": 1.785}, "bond_order": 0.77, "relaxed_force_constant_N_per_m": 388, "ligand's_intrinsic_charge_e": -0.52}, {"ligand": "OMe", "count": 3, "distances_Å": {"Ti–O": 1.775}, "bond_order": 1.01, "relaxed_force_constant_N_per_m": 377, "ligand's_intrinsic_charge_e": -0.35}], "angles_degrees": {"F–Ti–O": [110], "O–Ti–O": [109]}, "centre's_charge_e": {"intrinsic": 1.56, "Bader": 2.35}, "dipole_moment_D": 3.5, "highest_filled_level_eV": -8.15, "orbital_gap_eV": 7.23, "zero_point_energy_kJ_per_mol": 334.5, "entropy_at_298_K_J_per_mol_K": 472, "strongest_harmonic_infrared_bands_[cm⁻¹,km/mol]": [[652, 383], [726, 235], [1171, 276], [1193, 946], [3016, 240]], "atoms_Å": "Ti 0.000 0.000 0.000; F 0.753 -1.288 -0.980; C 1.897 2.201 0.932; O 1.263 0.970 0.784; H 2.944 2.121 0.626; H 1.865 2.516 1.979; H 1.412 2.970 0.321; C -2.226 1.562 -1.394; O -0.979 1.053 -1.042; H -3.005 1.201 -0.714; H -2.481 1.256 -2.412; H -2.209 2.655 -1.356; C -1.300 -0.944 2.597; O -1.038 -0.722 1.247; H -2.312 -0.609 2.842; H -0.589 -0.403 3.230; H -1.225 -2.012 2.821"}}, {"species": "TiF(OMe)2", "name": "fluorodimethoxotitanium", "formula": "C2H6FO2Ti", "spin": "doublet", "⟨S²⟩_in_ωB97M-V": 0.752, "starts_relaxed": {"by the learned potential": 32, "by DFT, until clearly higher": 1}, "in_PBE0-D3(BJ)": {"bonds_to_the_centre": [{"ligand": "F", "count": 1, "distances_Å": {"Ti–F": 1.796}, "bond_order": 0.75, "relaxed_force_constant_N_per_m": 372, "ligand's_intrinsic_charge_e": -0.56}, {"ligand": "OMe", "count": 2, "distances_Å": {"Ti–O": 1.779}, "bond_order": 1.0, "relaxed_force_constant_N_per_m": 426, "ligand's_intrinsic_charge_e": -0.39}], "angles_degrees": {"F–Ti–O": [120], "O–Ti–O": [120]}, "centre's_charge_e": {"intrinsic": 1.34, "Bader": 1.95}, "centre's_intrinsic_spin_population": 1.06, "dipole_moment_D": 2.95, "highest_filled_level_eV": -5.8, "orbital_gap_eV": 4.51, "zero_point_energy_kJ_per_mol": 223.2, "entropy_at_298_K_J_per_mol_K": 414, "strongest_harmonic_infrared_bands_[cm⁻¹,km/mol]": [[633, 155], [712, 227], [1221, 770], [1247, 209], [3015, 177]], "atoms_Å": "Ti 0.000 0.000 0.000; F -1.275 -1.192 0.424; C 1.463 -0.035 -2.805; O 0.784 -0.075 -1.596; H 1.188 0.862 -3.368; H 2.545 -0.018 -2.638; H 1.219 -0.912 -3.411; C 0.937 2.262 2.003; O 0.472 1.247 1.179; H 0.458 3.212 1.745; H 2.020 2.382 1.895; H 0.715 2.037 3.050"}}, {"species": "OMe", "name": "methoxyl radical", "formula": "CH3O", "smiles": "C[O]", "spin": "doublet", "⟨S²⟩_in_ωB97M-V": 0.754}], "notes_on_the_results": {"doubts": ["ωB97M-V's reaction energy is 27 kJ/mol below CCSD(T)'s 418 (both electronic), so the main value is unsure."]}, "run_times": ["search over shapes, conformers and spins, with the learned potential OrbMol-v2, 3 runs (5 to 17 atoms): 16 to 116 s each on 4 vCPUs (AMD EPYC).", "PBE0-D3(BJ) relaxations and vibrations, in the DFT code (17 atoms): 150 s on 8 vCPUs (AMD EPYC).", "single points in four functionals, with PBE0's charges and bond orders, in the DFT code (17 atoms): 89 s on 8 vCPUs (AMD EPYC).", "PBE0-D3(BJ) relaxations and vibrations, in the DFT code, 2 runs (5 to 12 atoms): 26 to 192 s each on 4 vCPUs (AMD EPYC).", "single points in four functionals, with PBE0's charges and bond orders, in the DFT code, 2 runs (5 to 12 atoms): 17 to 223 s each on 4 vCPUs (AMD EPYC).", "CCSD(T) in a triple-zeta basis, and MP2 in a quadruple-zeta one, in the DFT code, 2 runs (12 to 17 atoms): 349 to 629 s each on 16 vCPUs (AMD EPYC).", "CCSD(T) in a triple-zeta basis, and MP2 in a quadruple-zeta one, in the DFT code (5 atoms): 16 s on 4 vCPUs (AMD EPYC).", "PBE0-D3(BJ) single points of the two unrelaxed fragments, in the DFT code (12 atoms): 12 s on 4 vCPUs (AMD EPYC)."]}